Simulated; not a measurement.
{"formula": "HfCo4Zn", "space_group": "F-43m", "property": "magnetic moments under pressure", "method": {"name": "r²SCAN, from cells of slightly less and more volume with the shape and atoms relaxed, at 0 K", "program": "dft", "known_error": "In our tests of r²SCAN on three strongly magnetic metals, the net moment's fall with pressure was within 12% of the measured one in two of them, but three times too small in YFe₂, and in 29 crystals whose d ln m/d ln V was 1 or more, another meta-GGA found no magnetic order in half, and typically differed by a factor of two in the rest."}, "notes": ["The values leave out spin–orbit coupling.", "The remaining notes are on the crystal's structure and ground state.", "r²SCAN puts the magnetic metals Cr, Fe and Co too low in energy beside many of their compounds, so one that has been made can seem unstable, most of all where that element is among its competing phases.", "r²SCAN can give a metal moments that are too large, or that the real one lacks, and can choose the wrong order."], "caution": "Some of these results are doubtful; see the notes after them.", "values": {"log_moment_slope_with_log_volume": 1.17, "hydrostatic_bulk_modulus_GPa": 173}, "structure": {"cell": {"a": 6.747}, "sites": [["Hf", "4a", 0, 0, 0], ["Co", "16e", 0.6253, 0.6253, 0.6253], ["Zn", "4c", 0.25, 0.25, 0.25]], "relaxed_in": "r²SCAN", "starting_structure": "a calculated one from the Open Quantum Materials Database"}, "ground_state": {"method": "r²SCAN", "program": "dft", "energy_above_hull_meV_per_atom": 9, "magnetic_order": "ferromagnetic"}, "notes_on_the_results": {"notes": ["With 2% less and more volume (steps of 0.02 in ln V), and the shape and atoms relaxed, in the same magnetic order, the pressure changes by +3.59 and −3.32 GPa, which is a bulk modulus of 173 GPa.", "The integral of the spin density's size, which is 1.30 μB per atom, changes by −2.45% when squeezed and by +2.23% when stretched, so d ln m/d ln V is 1.17. The net moment changes by −0.132 and +0.114 μB per formula unit.", "Its elastic constants didn't settle whether the structure is mechanically stable, and these results are for it with its symmetry kept."]}, "run_times": {"this_property": ["r²SCAN relaxation in a fixed cell, 3 runs (6 atoms, 11×11×11 k-mesh, spin-polarised, 3 steps): 12 to 14 s each on 16 vCPUs (AMD EPYC), summing to 39 s."]}}